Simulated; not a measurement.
{"formula": "Y2FeCoSi2", "space_group": "P-4m2", "property": "magnetic ordering temperature, exchange couplings and magnons", "method": {"name": "r²SCAN linear response, with a classical Monte Carlo", "program": "The DFT code and UppASD 6.0.2"}, "notes": ["The spins are turned slightly, with all the electrons free to relax, and the energy is mapped on E = −Σ J e·e over pairs of unit vectors, so a positive J favours parallel spins.", "The Curie–Weiss temperature is much rougher than an ordering temperature, and can have the wrong sign where couplings compete.", "A coupling's neighbours are the number of such pairs that an atom of its first site has, on average.", "The remaining notes are on the crystal's structure and ground state.", "r²SCAN puts the magnetic metals Cr, Fe and Co too low in energy beside many of their compounds, so one that has been made can seem unstable, most of all where that element is among its competing phases.", "r²SCAN can give a metal moments that are too large, or that the real one lacks, and can choose the wrong order."], "caution": "Some of these results are doubtful; see the notes after them.", "structure": {"cell": {"a": 4.023, "c": 6.545}, "sites": [["Y", "2g", 0, 0.5, 0.3194], ["Fe", "1a", 0, 0, 0], ["Co", "1b", 0.5, 0.5, 0], ["Si", "2g", 0, 0.5, 0.8163]], "relaxed_in": "r²SCAN", "starting_structure": "a calculated one from the Open Quantum Materials Database"}, "values": {"curie_temperature_K": 377, "mean_field_temperature_K": 647, "curie_weiss_temperature_K": -1030, "model_keeps_the_order": true, "magnon_bandwidth_meV": 576, "spin_wave_stiffness_meV_Å2": 3620, "exchange_stiffness_pJ_per_m": 4.5, "mean_spins_with_what_they_induce_μB": {"Fe": 1.01, "Co": 0.69}, "chief_couplings": [{"pair": "Fe–Co", "distance_Å": 2.84, "neighbours": 4, "spins": "opposed", "J_meV": -49.9}, {"pair": "Fe–Co", "distance_Å": 6.36, "neighbours": 8, "spins": "opposed", "J_meV": -2.6}, {"pair": "Fe–Co", "distance_Å": 7.14, "neighbours": 8, "spins": "opposed", "J_meV": -0.7}, {"pair": "Fe–Fe", "distance_Å": 4.02, "neighbours": 4, "spins": "parallel", "J_meV": -21.9}, {"pair": "Fe–Fe", "distance_Å": 5.69, "neighbours": 4, "spins": "parallel", "J_meV": -3.8}, {"pair": "Fe–Fe", "distance_Å": 8.05, "neighbours": 4, "spins": "parallel", "J_meV": 4.0}, {"pair": "Co–Co", "distance_Å": 4.02, "neighbours": 4, "spins": "parallel", "J_meV": -7.6}]}, "ground_state": {"method": "r²SCAN", "program": "dft", "energy_above_hull_meV_per_atom": 44, "magnetic_order": "ferrimagnetic"}, "notes_on_the_results": {"notes": ["In this calculation it is a metal.", "All of one atom's couplings add up to: Fe +134, Co +196 meV. In such a sum each counts as positive where it favours this order. The model fades them out between 12 and 24 Å, and each sum is of the faded ones, though the chief couplings are given whole. In the model, parallel spins lie 218 meV per spin above this order, with the structure held.", "In the model this order is stable against every small turn, so no spiral, canting or other order lies lower.", "Moments this small change their size as they turn, which the model leaves out, so the temperatures may be wrong by a factor of two or more. Couplings that oppose this order cancel 35% of those that favour it. The Monte Carlo's figure is sensitive to errors in that share. In a ferrimagnet the Curie–Weiss temperature describes only the susceptibility far above the transition, and says little about the transition itself.", "The magnons are from linear spin-wave theory without anisotropy. Their stiffness is the geometric mean of three principal values that run from 2400 to 4500 meV Å². The higher magnons would be broadened by the electrons' spin flips. The model holds these small moments at a fixed size, so its magnons may be far off.", "The response is on a k-mesh of 864 points, with a smearing of 0.1 eV.", "A metal's distant couplings converge slowly. In our test on 142 metals of up to 16 atoms, by the force theorem, a k-mesh 1.5 times as fine, with the couplings faded out by 36 Å, changed the mean-field temperature by a median 1%. It changed those stiffnesses and magnon speeds that we would give as values by a median 3%, and one in ten by over 14%, and it reversed the order's stability against small turns in 9 of the metals."]}, "run_times": {"this_property": ["r²SCAN single point (6 atoms, 128 k-points, spin-polarised, light settings): 11 s on 4 vCPUs (AMD EPYC).", "r²SCAN single point with exchange couplings (6 atoms, 864 k-points, spin-polarised): 6.5 min on 8 vCPUs (Intel Xeon).", "UppASD, classical Heisenberg Monte Carlo temperature scan with the model's ground state and spin waves (2 spins and 1,106 couplings per cell, supercells of some thousands of spins): 4.1 min on 4 vCPUs (AMD EPYC).", "Together these used 69 vCPU-minutes."]}}